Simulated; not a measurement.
{"formula": "BiInCl6", "space_group": "C2", "property": "one free layer's structure and bands, and the energy to peel it off the crystal", "method": {"name": "r²SCAN+rVV10, with HSE06 for the gap that is marked so", "program": "dft", "known_error": "In our tests its exfoliation energies lay within the wide scatter of measurements for three crystals and 35% under the one measurement for a fourth, the gaps of 11 monolayers were on average a fifth narrower than tunnelling spectra give on a substrate (which itself narrows them), and the ionisation energies of three dichalcogenides were within 0.15 eV of the usual values on a substrate, so that with the narrow gaps their affinities came out 0.4 to 0.6 eV too large, while wide-gap BN's ionisation energy was 1.5 eV too small. Those tests were all without HSE06."}, "notes": ["The layer's other figures leave out spin–orbit coupling.", "The shortest contact between the crystal's layers is Cl–Cl.", "The layer was relaxed with about 14 Å of vacuum between its images, keeping its symmetry, and wasn't tested for distortions or unstable vibrations. Its cell is converged to about 0.3% by its stress, with any steps made between relaxations in fixed cells.", "The space group and the ground state are the bulk crystal's, as are the sizes of the errors in the later notes, though their warnings about the method hold for the layer too.", "The remaining notes are on the crystal's structure and ground state.", "Without spin–orbit coupling, the gap in r²SCAN+rVV10 of a compound of Pb, Bi or Po can be far wider than the real one, as it is in PbTe and Bi₂Te₃.", "With spin–orbit coupling a gap in r²SCAN+rVV10 is usually too narrow, so it needn't be nearer the real one than the gap without."], "caution": "Some of these results are doubtful; see the notes after them.", "values": {"exfoliation_energy_meV_per_Å2": 10.3, "exfoliation_energy_meV_per_atom": 50, "layer_band_gap_eV": 4.24, "layer_gap_is_direct": null, "layer_least_direct_gap_eV": 4.31, "layer_least_direct_gap_at": "a point 0.3 of the way from Γ to M", "layer_band_gap_hse06_eV": 4.89, "layer_band_gap_with_spin_orbit_eV": 3.33, "layer_ionisation_energy_eV": 7.97, "layer_electron_affinity_eV": 3.73, "layer_magnetic_order": "none", "layer_thickness_between_outermost_nuclei_Å": 2.96, "layer_strain_when_freed_percent": {"least": 0.0, "greatest": 0.2}, "layer_spacing_in_the_crystal_Å": 5.9, "shortest_contact_between_layers_Å": 3.59}, "structure": {"free_layer": {"layer_group_in_its_standard_setting": "p312", "cell": {"a": 6.712, "b": 6.712, "gamma": 120.0}, "columns": ["element", "x", "y", "height_Å"], "atoms": [["Bi", 0.6667, 0.3333, 0.0], ["In", 0.0, 0.0, 0.0], ["Cl", 0.3111, 0.0089, -1.478], ["Cl", 0.6978, 0.6889, -1.478], ["Cl", 0.9911, 0.3022, -1.478], ["Cl", 0.3111, 0.3022, 1.478], ["Cl", 0.6978, 0.0089, 1.478], ["Cl", 0.9911, 0.6889, 1.478]], "relaxed_in": "r²SCAN+rVV10"}, "bulk_crystal": {"cell": {"a": 6.697, "b": 11.622, "c": 6.297, "beta": 110.55}, "sites": [["Bi", "2a", 0, 0, 0], ["In", "2a", 0, 0.3318, 0], ["Cl", "4c", 0.2299, 0.1769, 0.2536], ["Cl", "4c", 0.2297, 0.3342, 0.7562], ["Cl", "4c", 0.24, 0.4852, 0.2495]], "relaxed_in": "r²SCAN+rVV10", "starting_structure": "a calculated one from the Open Quantum Materials Database"}}, "ground_state": {"method": "r²SCAN+rVV10", "program": "dft", "energy_above_hull_meV_per_atom": 17, "magnetic_order": "none"}, "notes_on_the_results": {"notes": ["The layer's gap comes out indirect, with its valence top at a point 0.5 of the way from Γ to M and its conduction bottom at Γ, but by under 0.1 eV, too little for the method to settle.", "In HSE06, by the DFT code, at the same positions and without spin–orbit coupling, the layer's gap is 4.89 eV, direct or nearly so. The crystal's gap in HSE06 is 4.58 eV.", "In the DFT code's r²SCAN+rVV10, the layer's gap is 3.33 eV with spin–orbit coupling and 4.24 eV without."]}, "run_times": {"this_property": ["r²SCAN+rVV10 single point, 11 runs (8 atoms): from 10 s to 20 s (both of those: 80 k-points) on 4 vCPUs (Intel Xeon), summing to 2.7 min.", "r²SCAN+rVV10 relaxation in a fixed cell, 4 runs (8 atoms, 16 k-points, cell with vacuum, 4 steps): 7 to 11 s each on 16 vCPUs, summing to 35 s.", "r²SCAN+rVV10 single point with band energies, 4 runs (8 atoms, 16 k-points, cell with vacuum): from 11 s (bands at 29 k-points) to 25 s (bands at 66 k-points) on 16 vCPUs (Intel Xeon), summing to 72 s.", "HSE06 single point with band energies, 2 runs (8 atoms): 12 s (3×3×3 k-mesh, bands at 4 k-points) and 44 s (12 k-points, bands at 5 k-points, cell with vacuum) on 16 vCPUs (Intel Xeon).", "r²SCAN+rVV10+SOC single point with band energies, 2 runs (8 atoms, 12 k-points, cell with vacuum): 7 s (bands at 11 k-points) and 23 s (with a search for the band edges over many further k-points) on 16 vCPUs.", "Together these used 62 vCPU-minutes."]}}